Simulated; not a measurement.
{"formula": "SrScAl4", "space_group": "F-43m", "property": "orbital make-up of the electronic states", "method": {"name": "r²SCAN, with Löwdin's projections of the states", "program": "our DFT code", "known_error": "In our tests on 61 crystals, our DFT code and VASP agreed within 0.05 eV on a centre and 1 point on a share nine times in ten, but another choice of orbitals often changes a share by 10 to 60% of itself, and typically moves a centre by 0.1 eV, or by 0.3 for an early metal's d and 0.7 for a metal's p."}, "notes": ["Our DFT code projects the states on free atoms' orbitals, made orthogonal by Löwdin's method, and our own script averages over energy, so counts and shares are approximate.", "A shell's centre is the mean energy of the middle 80% of its filled states, over all its element's atoms, and its marks are the means around their 10% and 90% points. Its count includes its share of the bonds, so a formally empty shell has one too.", "Energies are from the Fermi level, and states are counted down to −17 eV. A shell may have gaps between its marks, so its centre is a mean and needn't be a level. Weight in a distant band can pull a mark far out, and the centre too.", "Densities of states are of both spins, and are converged to about 5%, except beside narrow peaks and in dips. Those at the Fermi level are averaged over about 0.1 eV, so beside a steep edge they take in its tail.", "The rest of the states lies in shells that aren't named, such as most elements' outer s, or in no orbital, as between the atoms. Most metals' empty p shells aren't projected on, so their neighbours' counts and shares take in part of that weight.", "The empty d shell of Sr is projected on for the shares, and not for the counts.", "The d shells of Sr and Sc are wide enough to take in part of the neighbours' states, so their weight in the filled states and at the Fermi level can be too high."], "values": {"filled_shells": {"Sc 3d": {"electrons_per_atom": 1.8, "centre_eV": -1.34, "lower_mark_eV": -4.1, "upper_mark_eV": -0.2}, "Al 3p": {"electrons_per_atom": 2.4, "centre_eV": -2.99, "lower_mark_eV": -6.9, "upper_mark_eV": -0.7}}, "states_at_the_fermi_level_per_eV_per_atom": 0.51, "mean_states_per_eV_per_atom_in_ranges_from_the_fermi_level": {"−1.5 to 0 eV": 0.48, "−0.3 to 0 eV": 0.44, "0 to 0.3 eV": 0.69, "0 to 1.5 eV": 0.5}, "shares_at_the_fermi_level_percent": {"Al 3p": 39, "Sc 3d": 34, "Sr 4d": 16, "the rest": 11}, "states_at_the_fermi_level_per_eV_per_atom_of_its_element": {"Sr 4d": 0.5, "Sc 3d": 1.06, "Al 3p": 0.3}}, "structure": {"cell": {"a": 7.908}, "sites": [["Sr", "4a", 0, 0, 0], ["Sc", "4c", 0.25, 0.25, 0.25], ["Al", "16e", 0.6243, 0.6243, 0.6243]], "relaxed_in": "r²SCAN", "starting_structure": "a calculated one from the Alexandria database"}, "ground_state": {"method": "r²SCAN", "program": "our DFT code", "energy_above_hull_meV_per_atom": 102, "magnetic_order": "none"}, "notes_on_the_results": {"notes": ["Within 1.5 eV of the Fermi level the density of states, per eV and atom and averaged over about 0.1 eV, is highest (1.07) at the upper end of that range. Within 1.5 eV of the Fermi level it is lowest (0.29) at +0.60 eV."]}, "run_times": {"this_property": ["Our DFT code, r²SCAN single point with density of states, 2 runs (6 atoms, 8×8×8 k-mesh, 15×15×15 k-mesh for the density of states): 18 s each on 4 vCPUs (Intel Xeon).", "Of these, the runs added for the analysis of the shells (methods run: r²SCAN) used 72 vCPU-seconds.", "Of these, the runs added for the analysis of the Fermi level (methods run: r²SCAN) used 72 vCPU-seconds.", "A calculation may also rest on runs that weren't added for it."]}}